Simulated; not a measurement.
{"formula": "La2Rh5Ga4", "space_group": "Fmmm", "property": "orbital make-up of the electronic states", "method": {"name": "r²SCAN, with Löwdin's projections of the states", "program": "our DFT code", "known_error": "In our tests on 61 crystals, our DFT code and VASP agreed within 0.05 eV on a centre and 1 point on a share nine times in ten, but another choice of orbitals often changes a share by 10 to 60% of itself, and typically moves a centre by 0.1 eV, or by 0.3 for an early metal's d and 0.7 for a metal's p."}, "notes": ["Our DFT code projects the states on free atoms' orbitals, made orthogonal by Löwdin's method, and our own script averages over energy, so counts and shares are approximate.", "A shell's centre is the mean energy of the middle 80% of its filled states, over all its element's atoms, and its marks are the means around their 10% and 90% points. Its count includes its share of the bonds, so a formally empty shell has one too.", "Energies are from the Fermi level, and states are counted down to −12 eV, or −17 for La 5d, Ga 4s and Ga 4p. A shell may have gaps between its marks, so its centre is a mean and needn't be a level. Weight in a distant band can pull a mark far out, and the centre too.", "Densities of states are of both spins, and are converged to about 5%, except beside narrow peaks and in dips. Those at the Fermi level are averaged over about 0.1 eV, so beside a steep edge they take in its tail.", "The rest of the states lies in shells that aren't named, such as most elements' outer s, or in no orbital, as between the atoms. Most metals' empty p shells aren't projected on, so their neighbours' counts and shares take in part of that weight.", "The d shell of La is wide enough to take in part of the neighbours' states, so its weight in the filled states and at the Fermi level can be too high.", "The f shell of La is empty in the free atom, so its count is mixed in from other states, and its weight in the filled states and at the Fermi level depends much on the projection."], "values": {"filled_shells": {"La 5d": {"electrons_per_atom": 1.9, "centre_eV": -2.65, "lower_mark_eV": -6.5, "upper_mark_eV": -0.5}, "La 4f": {"electrons_per_atom": 0.2, "centre_eV": -1.8, "lower_mark_eV": -4.1, "upper_mark_eV": -0.3}, "Rh 4d": {"electrons_per_atom": 8.4, "centre_eV": -2.38, "lower_mark_eV": -4.2, "upper_mark_eV": -1.0}, "Ga 4s": {"electrons_per_atom": 1.1, "centre_eV": -6.86, "lower_mark_eV": -8.3, "upper_mark_eV": -3.0}, "Ga 4p": {"electrons_per_atom": 2.0, "centre_eV": -2.97, "lower_mark_eV": -5.5, "upper_mark_eV": -0.6}}, "states_at_the_fermi_level_per_eV_per_atom": 0.41, "mean_states_per_eV_per_atom_in_ranges_from_the_fermi_level": {"−1.5 to 0 eV": 0.83, "−0.3 to 0 eV": 0.43, "0 to 0.3 eV": 0.35, "0 to 1.5 eV": 0.51}, "shares_at_the_fermi_level_percent": {"Rh 4d": 38, "Ga 4p": 26, "La 5d": 20, "Ga 4s": 4, "La 4f": 2, "the rest": 9}, "states_at_the_fermi_level_per_eV_per_atom_of_its_element": {"La 5d": 0.44, "La 4f": 0.053, "Rh 4d": 0.35, "Ga 4s": 0.044, "Ga 4p": 0.29}}, "structure": {"cell": {"a": 5.783, "b": 9.692, "c": 14.59}, "sites": [["La", "8i", 0, 0, 0.3732], ["Rh", "4a", 0, 0, 0], ["Rh", "8e", 0.25, 0.25, 0], ["Rh", "8f", 0.25, 0.25, 0.25], ["Ga", "16m", 0, 0.1585, 0.1298]], "relaxed_in": "r²SCAN", "starting_structure": "a calculated one from the Alexandria database"}, "ground_state": {"method": "r²SCAN", "program": "our DFT code", "energy_above_hull_meV_per_atom": 35, "magnetic_order": "none"}, "notes_on_the_results": {"notes": ["Within 1.5 eV of the Fermi level the density of states, per eV and atom and averaged over about 0.1 eV, is highest (1.43) at −1.15 eV. Within 1.5 eV of the Fermi level it is lowest (0.28) at +0.30 eV."]}, "run_times": {"this_property": ["Our DFT code, r²SCAN single point with density of states (11 atoms, 8×8×8 k-mesh, 14×14×14 k-mesh for the density of states): 45 s on 16 vCPUs (AMD EPYC)."]}}